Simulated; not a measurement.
{"material": "amorphous SiO₂/largely crystalline HfO₂ with an oxide layer of 50% Pm and 50% Sm, at 10.9×10¹⁴ cations/cm²", "family": "thinner and thicker dipole layers between amorphous silica and largely crystalline hafnia", "design": {"dopant": "Pm", "codopant": "Sm", "share": 50, "cations": 12}, "added_cations_1e14_per_cm2": {"Pm": 5.44, "Sm": 5.44}, "method": "Learned potentials made this structure. NEP89 quenched the two films, and PET-MAD relaxed them, and then, with every mass set to 25 u, melted the middle of the stack at 5000 K, held it at 3200 K for 4.5 ps, cooled it to 1400 K in 9 ps and then to 100 K, and relaxed it. r²SCAN in our DFT code at 500 eV (PAW, Γ point, dipole correction) then relaxed it for up to 12 steps, towards 0.12 eV/Å. Atoms tagged 0 stayed where the potentials put them, and those tagged 2 moved as one body. The undoped stacks' and crystalline oxides' values were calculated beforehand in our DFT code, with the same PAW files. A threshold shift is the vacuum step of a blank, which is the same stack with a layer of HfO₂, less this stack's. The learned potential is poor for open 4f shells, so it melted La in place of Pm, and only the DFT relaxation tells the two apart. There Pm is trivalent, with its 4f electrons held in the core, so their levels are left out of the gap. The learned potential is poor for open 4f shells, so it melted Y in place of Sm, and only the DFT relaxation tells the two apart. There Sm is trivalent, with its 4f electrons held in the core, so their levels are left out of the gap. The blank's layer has as many cations as this one. What HSE06 adds to the blank is taken from a blank with eight. No cell was tested for whether bonds still join the silica to the hafnia.", "check_against_measurements": "At this dose the method failed its check. With La, Al and Y, mean shifts from the blank were 0.37 V off, where predicting no shift gives 0.29, though the three came out in the measured order. From the stack with no layer, which wasn't the check's zero, they were 0.20 V off. The measured values were interpolated or scaled from other doses, and the other elements and quantities are unchecked at this one. No measured shift was compared for Pm. No measured shift was compared for Sm.", "limits": "There is no silicon channel, gate metal or fixed charge, and the layer was put at the interface by hand. The potentials have no explicit long-range electrostatics. PET-MAD's energies favour large dipoles more than r²SCAN's do, so it probably exaggerates differences between layers. The slab's free faces can set its gap. The melt's height is fixed by an assumed volume for each oxide, which the added thickness mostly repeats.", "note": "This is one small glass. Its step scatters from glass to glass by 0.6 to 1.2 V, depending on the layer, so only the mean of many is a prediction. A state's shares are as our DFT code divides it among the atoms, and another division would give other shares.", "caution": "Some of these results are doubtful; see the notes after them.", "zero_of_the_shifts": "The blank only adds HfO₂ to HfO₂, which should shift nothing, yet its vacuum step lies 0.41 ± 0.05 V from that of the stack with no layer, for an unknown cause. So the zero of these shifts is unsure by about that much, and those from the blank were mostly more negative than the measured ones.", "threshold_shift_of_all_cells_V": {"mean": -0.766, "standard_error": 0.071, "cells": 128, "mean_from_the_stack_with_no_layer": -0.356}, "r2SCAN": {"vacuum_step_hafnia_less_silica_eV": -1.786, "slab_gap_eV": 4.189, "highest_filled_state_shares": {"O": 0.94, "Si": 0.0, "Hf": 0.03, "Pm": 0.01, "Sm": 0.02}, "lowest_empty_state_shares": {"O": 0.42, "Si": 0.0, "Hf": 0.57, "Pm": 0.0, "Sm": 0.0}, "threshold_shift_V": -0.285, "largest_force_left_eV_per_angstrom": 0.38, "dopants": {"Pm": {"effective_coordination_number": 5.25, "oxygen_bond_angstrom": 2.377, "share_of_its_oxygens_on_Si": 0.36, "share_of_its_oxygens_on_Hf": 0.41}, "Sm": {"effective_coordination_number": 5.35, "oxygen_bond_angstrom": 2.318, "share_of_its_oxygens_on_Si": 0.38, "share_of_its_oxygens_on_Hf": 0.5}}, "Si_O_Si_bridges": 42, "oxygens_on_one_Si": 12, "O_O_bonds": 0}, "structure_from_the_learned_potentials": {"cell_angstrom": [10.5, 10.5, 31.0], "elements": "O O O Si O O Si Si O O O O O O Si O O Si Si O O O Si O O Si Si Si Si O O O Si Si O O O O O O O O O Si O Si O O O O O O Si Si Si O Si O Si O Si O O Si O Si Si O O O O O O O Hf Hf O O O Hf O O O Hf O Hf Hf O O O O Hf O Hf O O Hf O Hf O Hf O O Hf O Hf O O O O O O Hf O O O O Hf Hf Hf O O O O O Hf O Hf O O O Hf Hf Hf O O Hf O Hf O O O O O Pm Pm Sm O O Pm Pm O O Pm O Sm Sm O Sm O O O O Pm O O O O O O Sm O O Sm", "tags": "010101000100110001111001111100000010100001110011001100111000000011110011212111122111122221111111211112222122122221112211222111121211211221221121111111111111111111111111111111", "positions_angstrom": [[1.491, 1.993, 8.836], [3.115, 3.196, 10.602], [9.067, 2.102, 5.33], [9.67, 0.518, 16.395], [9.126, 8.83, 7.487], [9.543, 6.049, 11.798], [10.117, 4.784, 8.211], [3.852, 3.66, 6.499], [1.049, 8.034, 7.554], [3.041, 7.757, 10.436], [8.272, 7.332, 5.487], [5.706, 0.946, 8.057], [7.171, 1.94, 10.02], [0.61, 10.066, 8.934], [5.2, 6.271, 7.113], [8.322, 10.027, 5.292], [3.523, 3.583, 8.059], [1.678, 0.557, 9.589], [3.864, 2.806, 12.003], [10.1, 3.51, 12.052], [5.364, 8.628, 9.97], [2.605, 4.09, 5.586], [10.39, 8.672, 8.49], [1.4, 0.463, 11.195], [7.689, 7.655, 10.794], [6.999, 2.72, 11.454], [6.783, 8.994, 10.633], [9.248, 4.53, 11.19], [1.323, 4.971, 5.961], [8.034, 4.657, 5.684], [4.728, 7.453, 6.107], [4.507, 6.543, 8.561], [7.152, 0.854, 8.808], [3.943, 8.838, 6.403], [3.349, 0.837, 9.438], [4.949, 4.838, 6.409], [10.019, 4.669, 9.77], [9.481, 3.463, 7.507], [6.614, 1.457, 5.611], [8.233, 0.871, 7.589], [0.058, 4.29, 5.221], [7.492, 9.959, 9.542], [3.22, 3.82, 13.073], [4.106, 7.971, 9.228], [1.112, 4.947, 7.589], [1.286, 8.006, 5.942], [7.684, 4.177, 11.146], [3.629, 1.251, 12.466], [4.82, 10.1, 5.976], [6.773, 6.34, 7.374], [5.435, 3.041, 11.774], [10.102, 7.792, 9.805], [9.26, 3.594, 5.89], [5.319, 1.043, 6.466], [3.008, 2.484, 9.144], [0.366, 3.972, 17.814], [2.281, 0.29, 12.549], [9.29, 6.03, 7.572], [9.034, 8.709, 5.863], [0.013, 8.662, 5.213], [8.076, 6.075, 6.49], [2.578, 8.879, 5.553], [1.52, 6.485, 5.464], [8.101, 0.973, 5.966], [2.993, 9.298, 12.589], [3.192, 7.736, 12.07], [9.27, 7.57, 11.197], [9.644, 8.63, 12.319], [3.565, 8.89, 7.982], [4.25, 2.17, 6.07], [4.662, 7.469, 12.77], [7.6, 2.048, 12.799], [6.851, 5.441, 25.08], [4.259, 9.876, 15.61], [4.139, 5.678, 25.18], [4.644, 9.342, 21.462], [5.752, 8.777, 18.546], [0.754, 10.294, 21.809], [8.932, 1.414, 15.292], [4.256, 1.775, 25.22], [8.163, 0.326, 25.222], [2.495, 3.454, 16.263], [10.372, 5.761, 19.987], [9.507, 8.992, 21.482], [2.794, 6.252, 15.869], [6.921, 7.368, 24.394], [1.357, 3.634, 23.611], [5.218, 7.391, 25.613], [10.437, 3.558, 25.199], [1.834, 8.925, 17.659], [10.459, 6.451, 17.043], [9.293, 5.241, 18.232], [1.297, 1.614, 19.803], [1.878, 2.556, 17.872], [7.456, 4.08, 22.044], [7.78, 5.264, 19.652], [9.514, 9.149, 25.015], [0.022, 7.312, 22.093], [3.514, 2.456, 20.714], [8.239, 7.564, 20.806], [7.162, 2.108, 20.987], [7.98, 8.126, 25.787], [8.266, 6.251, 23.249], [9.13, 5.178, 24.774], [5.646, 2.025, 23.787], [10.231, 1.55, 21.058], [2.67, 2.185, 24.138], [4.85, 5.465, 23.365], [0.517, 1.205, 17.001], [2.285, 5.091, 24.617], [2.934, 0.067, 25.379], [8.438, 9.082, 23.305], [6.341, 3.947, 23.632], [9.012, 2.95, 20.472], [3.616, 0.468, 20.597], [2.941, 0.757, 17.873], [10.213, 6.838, 25.26], [4.129, 9.005, 24.849], [1.43, 7.067, 20.501], [6.744, 7.25, 19.399], [4.587, 3.726, 25.694], [5.447, 0.086, 25.34], [7.974, 3.365, 24.678], [6.132, 0.277, 21.686], [5.432, 7.512, 21.082], [8.901, 5.587, 21.411], [5.247, 3.25, 21.242], [9.341, 1.87, 24.556], [0.314, 8.755, 19.755], [0.162, 0.42, 25.167], [2.353, 3.618, 21.809], [2.08, 10.133, 19.367], [6.783, 0.185, 23.714], [1.244, 5.071, 16.195], [8.675, 10.394, 17.517], [2.832, 7.418, 25.075], [1.643, 0.289, 23.646], [3.507, 3.274, 18.965], [1.249, 6.896, 23.868], [5.754, 8.839, 23.446], [0.304, 1.947, 23.031], [10.348, 4.943, 23.053], [0.791, 8.865, 23.983], [8.23, 1.465, 22.843], [3.835, 7.386, 17.643], [5.951, 3.754, 18.054], [7.696, 3.221, 14.916], [0.216, 4.818, 14.606], [2.481, 6.598, 22.16], [7.618, 6.825, 15.488], [4.466, 5.576, 14.278], [2.231, 6.635, 12.688], [8.021, 4.539, 16.818], [8.769, 10.411, 13.363], [5.316, 5.905, 18.943], [4.201, 5.651, 21.051], [5.254, 9.4, 13.736], [10.293, 9.635, 15.709], [10.041, 8.502, 17.67], [7.134, 9.335, 14.842], [8.186, 7.215, 17.889], [1.46, 0.501, 13.878], [6.67, 9.772, 12.043], [6.255, 0.122, 17.073], [6.545, 1.852, 19.131], [6.191, 2.358, 16.202], [2.697, 6.051, 19.422], [5.501, 6.901, 15.942], [3.022, 8.589, 20.225], [6.748, 5.09, 14.291], [1.189, 4.744, 12.759], [8.851, 0.221, 20.604], [3.36, 9.639, 23.024], [2.137, 10.342, 15.921]]}, "structure_after_r2SCAN": {"cell_angstrom": [10.5, 10.5, 31.0], "elements": "O O O Si O O Si Si O O O O O O Si O O Si Si O O O Si O O Si Si Si Si O O O Si Si O O O O O O O O O Si O Si O O O O O O Si Si Si O Si O Si O Si O O Si O Si Si O O O O O O O Hf Hf O O O Hf O O O Hf O Hf Hf O O O O Hf O Hf O O Hf O Hf O Hf O O Hf O Hf O O O O O O Hf O O O O Hf Hf Hf O O O O O Hf O Hf O O O Hf Hf Hf O O Hf O Hf O O O O O Pm Pm Sm O O Pm Pm O O Pm O Sm Sm O Sm O O O O Pm O O O O O O Sm O O Sm", "tags": "010101000100110001111001111100000010100001110011001100111000000011110011212111122111122221111111211112222122122221112211222111121211211221221121111111111111111111111111111111", "positions_angstrom": [[1.491, 1.993, 8.836], [3.003, 3.225, 10.627], [9.067, 2.102, 5.33], [9.837, 0.999, 16.136], [9.126, 8.83, 7.487], [9.548, 6.138, 11.781], [10.117, 4.784, 8.211], [3.852, 3.66, 6.499], [1.049, 8.034, 7.554], [3.022, 7.896, 10.415], [8.272, 7.332, 5.487], [5.706, 0.946, 8.057], [7.332, 2.056, 9.865], [0.624, 10.081, 8.857], [5.2, 6.271, 7.113], [8.322, 10.027, 5.292], [3.523, 3.583, 8.059], [1.725, 0.533, 9.505], [3.984, 2.84, 11.908], [9.934, 3.587, 12.128], [5.39, 8.638, 9.955], [2.605, 4.09, 5.586], [10.39, 8.672, 8.49], [1.503, 0.382, 11.101], [7.695, 7.7, 10.832], [7.04, 2.819, 11.262], [6.777, 9.025, 10.676], [9.228, 4.642, 11.177], [1.323, 4.971, 5.961], [8.034, 4.657, 5.684], [4.728, 7.453, 6.107], [4.507, 6.543, 8.561], [7.152, 0.854, 8.808], [3.943, 8.838, 6.403], [3.393, 0.88, 9.361], [4.949, 4.838, 6.409], [10.098, 4.693, 9.79], [9.481, 3.463, 7.507], [6.614, 1.457, 5.611], [8.233, 0.871, 7.589], [0.058, 4.29, 5.221], [7.496, 10.004, 9.6], [3.526, 3.859, 13.061], [4.124, 7.988, 9.224], [1.112, 4.947, 7.589], [1.286, 8.006, 5.942], [7.663, 4.32, 11.03], [3.796, 1.261, 12.278], [4.82, 10.1, 5.976], [6.773, 6.34, 7.374], [5.461, 3.092, 11.388], [10.106, 7.848, 9.831], [9.26, 3.594, 5.89], [5.319, 1.043, 6.466], [2.988, 2.509, 9.145], [0.491, 4.459, 17.606], [2.402, 0.381, 12.442], [9.29, 6.03, 7.572], [9.034, 8.709, 5.863], [0.013, 8.662, 5.213], [8.076, 6.075, 6.49], [2.578, 8.879, 5.553], [1.52, 6.485, 5.464], [8.101, 0.973, 5.966], [2.954, 9.34, 12.711], [3.192, 7.826, 12.042], [9.275, 7.667, 11.23], [9.652, 8.736, 12.342], [3.565, 8.89, 7.982], [4.25, 2.17, 6.07], [4.691, 7.522, 12.614], [7.543, 2.109, 12.617], [6.963, 5.891, 24.786], [4.512, 10.18, 15.816], [4.251, 6.128, 24.886], [4.786, 9.739, 21.169], [5.845, 9.296, 18.449], [0.902, 10.765, 21.489], [9.069, 1.741, 14.952], [4.368, 2.225, 24.926], [8.275, 0.776, 24.928], [2.754, 4.023, 16.16], [10.428, 6.279, 19.649], [9.6, 9.442, 21.191], [2.895, 6.8, 15.669], [7.033, 7.818, 24.1], [1.469, 4.084, 23.317], [5.33, 7.841, 25.319], [10.549, 4.008, 24.905], [1.991, 9.365, 17.486], [10.359, 6.808, 16.617], [9.331, 5.623, 17.961], [1.448, 2.144, 19.614], [2.021, 3.087, 17.7], [7.617, 4.519, 21.78], [7.83, 5.698, 19.413], [9.626, 9.598, 24.721], [0.106, 7.768, 21.801], [3.66, 2.855, 20.505], [8.341, 8.047, 20.49], [7.277, 2.561, 20.708], [8.092, 8.576, 25.493], [8.378, 6.701, 22.955], [9.242, 5.628, 24.48], [5.758, 2.474, 23.493], [10.324, 2.02, 20.784], [2.782, 2.634, 23.844], [4.962, 5.915, 23.071], [0.636, 1.772, 16.751], [2.397, 5.54, 24.323], [3.046, 0.517, 25.085], [8.55, 9.531, 23.011], [6.453, 4.396, 23.338], [9.121, 3.398, 20.124], [3.749, 0.885, 20.369], [3.028, 1.286, 17.737], [10.325, 7.288, 24.966], [4.241, 9.454, 24.555], [1.532, 7.531, 20.187], [6.802, 7.659, 19.13], [4.699, 4.175, 25.4], [5.559, 0.535, 25.046], [8.086, 3.815, 24.384], [6.265, 0.709, 21.399], [5.535, 7.87, 20.818], [9.009, 6.064, 21.131], [5.399, 3.641, 21.052], [9.453, 2.32, 24.262], [0.426, 9.233, 19.506], [0.274, 0.87, 24.873], [2.521, 4.082, 21.549], [2.176, 10.59, 19.197], [6.895, 0.635, 23.42], [1.388, 5.566, 15.998], [8.807, 10.934, 17.271], [2.944, 7.868, 24.781], [1.755, 0.738, 23.352], [3.704, 3.797, 18.821], [1.361, 7.345, 23.574], [5.866, 9.289, 23.152], [0.417, 2.401, 22.743], [10.468, 5.396, 22.752], [0.903, 9.314, 23.689], [8.358, 1.918, 22.543], [3.991, 7.979, 17.317], [5.987, 4.153, 17.743], [7.691, 3.497, 14.596], [0.532, 5.011, 14.418], [2.545, 6.997, 21.837], [7.663, 7.09, 15.312], [4.436, 5.829, 14.153], [2.306, 6.646, 12.635], [8.004, 4.888, 16.613], [8.713, 10.552, 13.262], [5.414, 6.384, 18.454], [4.256, 5.979, 20.666], [5.378, 9.306, 13.944], [10.491, 10.11, 15.516], [10.1, 8.912, 17.398], [7.471, 9.45, 14.796], [8.175, 7.598, 17.58], [1.614, 0.96, 13.684], [6.695, 9.801, 12.086], [6.439, 0.599, 17.081], [6.605, 2.295, 18.86], [6.208, 2.683, 16.025], [2.731, 6.58, 18.99], [5.507, 7.508, 15.468], [3.134, 9.027, 20.002], [6.669, 5.418, 14.143], [1.38, 4.614, 12.494], [8.964, 0.68, 20.323], [3.477, 10.071, 22.733], [2.34, 10.835, 15.751]]}, "notes_on_the_results": {"known_limit": "Where our DFT code holds a lanthanide's 4f shell in the core, it uses pslibrary's PAW files with an added f projector. That projector was set by agreement with VASP, so a repeat in VASP isn't wholly independent. "}, "run_times": ["melt and quench of 2 cells with the learned potential PET-MAD, 64 runs (174 atoms): 3,325 to 5,804 s each on 4 vCPUs (AMD EPYC, Intel Xeon).", "r²SCAN relaxation in our DFT code, 128 runs (174 atoms): 193 to 1,130 s each on 16 vCPUs (AMD EPYC, Intel Xeon).", "HSE06 single point in our DFT code, 4 runs (174 atoms): 570 to 1,102 s each on 16 vCPUs (AMD EPYC, Intel Xeon)."]}